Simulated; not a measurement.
{"formula": "PdCrGeO6", "space_group": "P4_2nm", "property": "band gap", "method": {"name": "HSE06, without phonons or spin–orbit coupling", "program": "dft", "known_error": "In our tests on 44 magnetic insulators of 3d metals, HSE06 missed the measured gap, mostly an edge of absorption, by 0.7 eV on average, and was usually too wide."}, "notes": ["Whether the gap is direct is judged in the zone of the magnetic cell, which is twice as large as the crystal's primitive cell and folds its bands.", "HSE06 can hold up moments and open a false gap in a compound that is really a metal, as many with one d electron or a mixed valence are.", "The remaining notes are on the crystal's structure and ground state.", "r²SCAN can choose the wrong magnetic order, or give one to a crystal that really has none."], "values": {"band_gap_eV": 2.22, "gap_type": "indirect", "least_direct_gap_eV": 2.26}, "structure": {"cell": {"a": 4.443, "c": 8.908}, "sites": [["Pd", "2a", 0, 0, 0], ["Cr", "2a", 0, 0, 0.3328], ["Ge", "2a", 0, 0, 0.6654], ["O", "4c", 0.1866, 0.1866, 0.501], ["O", "4c", 0.1985, 0.1985, 0.8261], ["O", "4c", 0.1998, 0.1998, 0.1729]], "relaxed_in": "r²SCAN", "starting_structure": "a calculated one from the Alexandria database"}, "ground_state": {"method": "r²SCAN", "program": "dft", "energy_above_hull_meV_per_atom": 33, "band_gap_eV": 0.56, "magnetic_order": "antiferromagnetic"}, "run_times": {"this_property": ["HSE06 single point with band energies (36 atoms, 32 k-points, bands at 5 k-points, spin-polarised): 2.2 min on 32 vCPUs (AMD EPYC)."]}}